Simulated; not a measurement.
{"formula": "Gd5Ir2", "space_group": "C2/c", "property": "magnetic moments under pressure", "method": {"name": "r²SCAN, from cells of slightly less and more volume with the shape and atoms relaxed, at 0 K", "program": "dft", "known_error": "In our tests of r²SCAN on three strongly magnetic metals, the net moment's fall with pressure was within 12% of the measured one in two of them, but three times too small in YFe₂, and in 29 crystals whose d ln m/d ln V was 1 or more, another meta-GGA found no magnetic order in half, and typically differed by a factor of two in the rest."}, "notes": ["The values leave out spin–orbit coupling.", "The remaining notes are on the crystal's structure and ground state.", "r²SCAN can choose the wrong magnetic order in a metal."], "caution": "The crystal's structure or ground state is in some doubt; see the notes after the results.", "structure": {"cell": {"a": 16.251, "b": 6.543, "c": 7.175, "beta": 97.27}, "sites": [["Gd", "4e", 0, 0.0699, 0.25], ["Gd", "8f", 0.0931, 0.3896, 0.9184], ["Gd", "8f", 0.2167, 0.0703, 0.315], ["Ir", "8f", 0.1129, 0.2119, 0.575]], "relaxed_in": "r²SCAN", "starting_structure": "a calculated one from the Open Quantum Materials Database"}, "values": {"log_moment_slope_with_log_volume": 0.09, "hydrostatic_bulk_modulus_GPa": 63.6}, "ground_state": {"method": "r²SCAN", "program": "dft", "energy_above_hull_meV_per_atom": 0, "magnetic_order": "antiferromagnetic", "kind_of_order_is_decided_in_this_method": false}, "notes_on_the_results": {"notes": ["With 2% less and more volume (steps of 0.02 in ln V), and the shape and atoms relaxed, in the same magnetic order, the pressure changes by +1.32 and −1.22 GPa, which is a bulk modulus of 63.6 GPa. Each 1% of volume changes a by 0.45%, b by 0.30% and c by 0.26%, and the angles too.", "The integral of the spin density's size, which is 5.51 μB per atom, changes by −0.18% when squeezed and by +0.17% when stretched, so d ln m/d ln V is 0.09.", "The remaining notes are on the crystal's structure and ground state.", "The magnetic order is undecided, since the lowest states are too close to rank with confidence."]}, "run_times": {"this_property": ["r²SCAN relaxation in a fixed cell, 7 runs (28 atoms, 120 k-points, spin-polarised): from 1.8 min (3 steps) to 7.9 min (4 steps) on 16 vCPUs, summing to 36 min."]}}